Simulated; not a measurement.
{"formula": "BaZn2In2", "space_group": "P4/nmm", "property": "optical response and colour of a metal", "method": {"name": "r²SCAN", "program": "dft", "known_error": "In our tests on 21 metals, its reflectance near 633 nm missed the measured one by 4 percentage points in the median, but by 19 to 28 in copper, TiN and AuAl₂, and in an earlier test by 38 in VN."}, "notes": ["The spectrum is that of independent particles, without local fields or spin–orbit coupling. The free electrons' damping isn't calculated, but taken as 0.1 eV. The transitions between bands are smeared by 0.1 eV, and their lifetimes, which would smooth peaks and dips, are left out.", "A reflectance is a flat surface's at normal incidence, and the colour is that of its mirror reflection in daylight. They and ε are means over polarisations. The film is free-standing and has that mean ε, and the sunlight is AM1.5G. The sphere is far smaller than the wavelength, and a value for a range is a mean over photon energy. The dip is the lowest clear local minimum from 390 to 750 nm, and its place is only rough.", "The lowest plasmon is taken as the first energy at which ε₁ rises through zero with an ε₂ under 2, or under 5 if that zero is sharp. The strongest peak of energy loss can lie far higher. Over 8 eV ε₁ often grazes zero, so the plasmon can be many eV wide, and another zero could have counted. Its energy hasn't been tested against measurement."], "caution": "The crystal's structure or ground state is in some doubt; see the notes after the results.", "values": {"unscreened_plasma_energy_of_free_electrons_eV": 5.3, "least_unscreened_plasma_energy_over_polarisations_eV": 4.75, "polarisation_of_plasmon_and_onset": "across c", "lowest_plasmon_eV": 10.42, "interband_onset_eV": null, "reflectance_percent": {"450 nm": 57, "550 nm": 53, "633 nm": 56, "650 nm": 55}, "permittivity_at_633_nm": {"ε1": -4.1, "ε2": 18}, "dip_in_reflectance": {"wavelength_nm": 520, "reflectance_percent": 52}, "interband_ε2": {"0.5 eV": 32, "0.75 eV": 23, "1 eV": 21, "1.25 eV": 22, "1.5 eV": 20, "2 eV": 17, "3 eV": 13, "5 eV": 4.4}, "plasmonic_quality_−ε1/ε2_at_633_nm": 0.23, "colour_CIELAB": {"L*": 78, "a*": 3, "b*": -2, "C*": 4}, "sunlight_absorbed_by_an_opaque_piece_percent": 38, "daylight_through_a_10_nm_film_percent": 27, "width_of_hyperbolic_range_eV": 0.0, "absorption_of_a_small_sphere_in_water_um2_per_um3": {"400 to 700 nm": 16, "700 to 1350 nm": 6.8}, "mean_interband_ε2_from_800_to_2500_nm": 23}, "structure": {"origin_choice": 2, "cell": {"a": 4.711, "c": 11.489}, "sites": [["Ba", "2c", 0.25, 0.25, 0.2439], ["Zn", "2a", 0.75, 0.25, 0], ["Zn", "2c", 0.25, 0.25, 0.6363], ["In", "2b", 0.75, 0.25, 0.5], ["In", "2c", 0.25, 0.25, 0.8752]], "relaxed_in": "r²SCAN", "starting_structure": "a calculated one from the Open Quantum Materials Database"}, "ground_state": {"method": "r²SCAN", "program": "dft", "energy_above_hull_meV_per_atom": 49, "magnetic_order": "none"}, "notes_on_the_results": {"notes": ["The free electrons' plasma energy is 5.30 eV (5.6 across c and 4.7 along c). The plasmon is given for light polarised across c, where the crystal conducts best. With the transitions between bands, the lowest plasmon lies at 10.42 eV, where that polarisation's ε₁ rises through zero and ε₂, with the free electrons' part, is 0.52.", "For light polarised across c, the ε₂ of the transitions between bands is already over 1 at 0.3 eV, the lowest energy that is looked at, so no onset is given. A clear window, in which it stays under 1 just above the plasmon, is looked for only where the plasmon lies under 5 eV.", "At 633 nm, by axis, ε is −7.7 + 21i across c and 3.1 + 13i along c. Depending on the polarisation, it reflects 62% across c and 42% along c, a contrast of 20 points.", "The absorption of a small sphere of it in water has no strong, clear peak between 0.5 and 5 eV, but rises to 122 μm² per μm³ by 5 eV. The sphere's plasmon needs ε₁ near −3.5 and a small ε₂.", "From 1.78 eV to 2.54 eV, ε₁ is negative for one polarisation and positive for another. But to count as hyperbolic it has to be larger in size than ε₂ in both, and no such range is 0.05 eV wide. Within that stretch it comes nearest at 1.96 eV, where ε is −7.7 + 21i across c and 3.2 + 13i along c.", "The remaining notes are on the crystal's structure and ground state.", "Another structure of this formula, one from OQMD in space group I4/mmm, lies 13 meV per atom below the crystal."]}, "run_times": {"this_property": ["r²SCAN single point with independent-particle optics (10 atoms, 256 k-points, 128-point k-mesh for the optics, 143 bands, k·p interpolation between the k-points): 94 s on 4 vCPUs (AMD EPYC)."]}}